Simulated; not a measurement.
{"formula": "C5H4NO3PSn", "space_group": "P2_1/c", "property": "orbital make-up of the electronic states", "method": {"name": "r²SCAN+rVV10, with Löwdin's projections of the states", "program": "our DFT code", "known_error": "In our tests on 61 crystals, our DFT code and VASP agreed within 0.05 eV on a centre and 1 point on a share nine times in ten, but another choice of orbitals often changes a share by 10 to 60% of itself, and typically moves a centre by 0.1 eV, or by 0.3 for an early metal's d and 0.7 for a metal's p."}, "notes": ["Our DFT code projects the states on free atoms' orbitals, made orthogonal by Löwdin's method, and our own script averages over energy, so counts and shares are approximate.", "A shell's centre is the mean energy of the middle 80% of its filled states, over all its element's atoms, and its marks are the means around their 10% and 90% points. Its count includes its share of the bonds, so a formally empty shell has one too.", "Energies are from the valence-band top, and states are counted down to −12 eV, or −17 for Sn 5s. A shell may have gaps between its marks, so its centre is a mean and needn't be a level. Weight in a distant band can pull a mark far out, and the centre too.", "The shares of the highest filled and the lowest empty state are means over any states that are degenerate with them. Those within 0.3 eV can differ, since a flatter band nearby can outweigh that state.", "The rest of the states lies in shells that aren't named, such as most elements' outer s, or in no orbital, as between the atoms.", "These states are calculated without spin–orbit coupling, which would split Sn 5p.", "The remaining notes are on the crystal's structure and ground state.", "The gap in r²SCAN+rVV10 is typically 20 to 30% too narrow, by our tests."], "caution": "Some of these results are doubtful; see the notes after them.", "values": {"filled_shells": {"N 2p": {"electrons_per_atom": 3.6, "centre_eV": -4.63, "lower_mark_eV": -10.3, "upper_mark_eV": -1.4}, "H 1s": {"electrons_per_atom": 0.7, "centre_eV": -6.42, "lower_mark_eV": -10.7, "upper_mark_eV": -3.3}, "Sn 5s": {"electrons_per_atom": 1.7, "centre_eV": -3.19, "lower_mark_eV": -8.5, "upper_mark_eV": -0.1}, "Sn 5p": {"electrons_per_atom": 1.2, "centre_eV": -2.89, "lower_mark_eV": -7.1, "upper_mark_eV": -0.1}, "C 2p": {"electrons_per_atom": 2.9, "centre_eV": -5.38, "lower_mark_eV": -10.3, "upper_mark_eV": -1.7}, "P 3p": {"electrons_per_atom": 1.3, "centre_eV": -5.94, "lower_mark_eV": -9.2, "upper_mark_eV": -3.5}, "O 2p": {"electrons_per_atom": 5.0, "centre_eV": -3.5, "lower_mark_eV": -7.2, "upper_mark_eV": -1.5}}, "shares_within_0.3_eV_of_the_valence_band_top_percent": {"Sn 5s": 34, "O 2p": 22, "Sn 5p": 19, "N 2p": 11, "C 2p": 5, "H 1s": 2, "P 3p": 1, "the rest": 6}, "shares_within_0.3_eV_of_the_conduction_band_bottom_percent": {"C 2p": 69, "N 2p": 20, "Sn 5p": 2, "O 2p": 2, "P 3p": 1, "the rest": 5}, "shares_of_the_highest_filled_state_percent": {"Sn 5s": 32, "O 2p": 23, "Sn 5p": 19, "N 2p": 12, "C 2p": 7, "H 1s": 1, "P 3p": 1, "the rest": 6}, "shares_of_the_lowest_empty_state_percent": {"C 2p": 66, "N 2p": 23, "Sn 5p": 4, "O 2p": 1, "the rest": 6}}, "structure": {"cell": {"a": 4.932, "b": 10.772, "c": 13.93, "beta": 93.43}, "sites": [["N", "4e", 0.0938, 0.1105, 0.2534], ["H", "4e", 0.0234, 0.7155, 0.7936], ["H", "4e", 0.2453, 0.5593, 0.7961], ["H", "4e", 0.3797, 0.6149, 0.4405], ["H", "4e", 0.4194, 0.069, 0.8319], ["Sn", "4e", 0.2261, 0.6524, 0.1129], ["C", "4e", 0.1144, 0.208, 0.1954], ["C", "4e", 0.2608, 0.0144, 0.2437], ["C", "4e", 0.3014, 0.2154, 0.1248], ["C", "4e", 0.4491, 0.011, 0.1733], ["C", "4e", 0.4699, 0.113, 0.1133], ["P", "4e", 0.3257, 0.1462, 0.5525], ["O", "4e", 0.1621, 0.1695, 0.4573], ["O", "4e", 0.2096, 0.0432, 0.6133], ["O", "4e", 0.3741, 0.6309, 0.9649]], "relaxed_in": "r²SCAN+rVV10", "starting_structure": "a measured one from the Crystallography Open Database"}, "ground_state": {"method": "r²SCAN+rVV10", "program": "our DFT code", "energy_above_hull_meV_per_atom": 174, "magnetic_order": "none"}, "notes_on_the_results": {"notes": ["What a shell has below the lowest energy that is counted, as in the 2s bands of N, O and F, is left out, so its count can be short. That limit may run through a band here, so the marks and centres of N 2p, H 1s and C 2p may depend on it."]}, "run_times": {"this_property": ["Our DFT code, r²SCAN+rVV10 single point with density of states (60 atoms, 45 k-points, 264-point k-mesh for the density of states): 2.1 min on 16 vCPUs (AMD EPYC)."]}}